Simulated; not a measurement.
{"formula": "Rb3Mn2Br2Cl5", "space_group": "I4/mmm", "property": "orbital make-up of the electronic states", "method": {"name": "r²SCAN+U+rVV10 (U = 1.7 eV on Mn), with Löwdin's projections of the states", "program": "our DFT code", "known_error": "In our tests on eleven compounds of Cr to Ni, VASP's U, which acts on other orbitals than our DFT code's, gave the d states 1 to 9 points more of the valence edge, in one made the lowest empty state another band's, and moved the d states' centre up by up to 0.4 eV and the anion's p down by up to 0.6 in the five where those were compared, while another choice of orbitals often changes a share by 10 to 60% of itself."}, "notes": ["Our DFT code projects the states on free atoms' orbitals, made orthogonal by Löwdin's method, and our own script averages over energy, so counts and shares are approximate.", "A shell's centre is the mean energy of the middle 80% of its filled states, over all its element's atoms, and its marks are the means around their 10% and 90% points. Its count includes its share of the bonds, so a formally empty shell has one too.", "Energies are from the valence-band top, and states are counted down to −12 eV, or −17 for Rb 4p, Br 4p and Cl 3p. A shell may have gaps between its marks, so its centre is a mean and needn't be a level. Weight in a distant band can pull a mark far out, and the centre too.", "The U lowers the filled states of the shell that it acts on and raises the empty ones, so these figures depend on its size.", "The shares of the highest filled and the lowest empty state are means over any states that are degenerate with them. Those within 0.3 eV can differ, since a flatter band nearby can outweigh that state.", "The rest of the states lies in shells that aren't named, such as most elements' outer s, or in no orbital, as between the atoms. At the lowest empty state it is so large that the named shells are a poor description. Most metals' empty p shells aren't projected on, so their neighbours' counts and shares take in part of that weight.", "These states are calculated without spin–orbit coupling, which would split Br 4p and Rb 4p.", "The remaining notes are on the crystal's structure and ground state.", "In our tests on five chlorides and bromides, the gap in r²SCAN with a U was up to 1.5 eV too narrow.", "r²SCAN+U+rVV10 can choose the wrong magnetic order, or give one to a crystal that really has none."], "values": {"filled_shells": {"Rb 4p": {"electrons_per_atom": 6.0, "centre_eV": -9.15, "lower_mark_eV": -9.2, "upper_mark_eV": -9.1}, "Mn 3d": {"electrons_per_atom": 5.2, "centre_eV": -2.65, "lower_mark_eV": -3.9, "upper_mark_eV": -0.6}, "Br 4p": {"electrons_per_atom": 5.7, "centre_eV": -1.06, "lower_mark_eV": -2.4, "upper_mark_eV": -0.5}, "Cl 3p": {"electrons_per_atom": 5.7, "centre_eV": -2.08, "lower_mark_eV": -3.9, "upper_mark_eV": -0.8}}, "shares_within_0.3_eV_of_the_valence_band_top_percent": {"Br 4p": 36, "Cl 3p": 31, "Mn 3d": 30, "the rest": 3}, "shares_within_0.3_eV_of_the_conduction_band_bottom_percent": {"Mn 3d": 86, "Cl 3p": 2, "Br 4p": 1, "the rest": 11}, "shares_of_the_highest_filled_state_percent": {"Br 4p": 38, "Cl 3p": 32, "Mn 3d": 28, "the rest": 2}, "shares_of_the_lowest_empty_state_percent": {"Mn 3d": 3, "Br 4p": 2, "Cl 3p": 1, "the rest": 94}}, "structure": {"cell": {"a": 5.044, "c": 26.771}, "sites": [["Rb", "2a", 0, 0, 0], ["Rb", "4e", 0, 0, 0.1779], ["Mn", "4e", 0, 0, 0.4046], ["Br", "4e", 0, 0, 0.3052], ["Cl", "2b", 0, 0, 0.5], ["Cl", "8g", 0, 0.5, 0.0921]], "relaxed_in": "r²SCAN+U+rVV10 (U = 1.7 eV on Mn)", "starting_structure": "a calculated one from the Alexandria database"}, "ground_state": {"method": "r²SCAN+U+rVV10", "program": "our DFT code", "energy_above_hull_meV_per_atom": 0, "magnetic_order": "antiferromagnetic"}, "notes_on_the_results": {"notes": ["The highest energy at which Rb 4p holds most of the states is −9.05 eV, and the next band begins 4.05 eV above that."]}, "run_times": {"this_property": ["Our DFT code, r²SCAN+U+rVV10 single point with density of states (24 atoms, 4×4×4 k-mesh, 8×8×8 k-mesh for the density of states, spin-polarised): 2.1 min on 16 vCPUs (Intel Xeon)."]}}